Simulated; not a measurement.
{"formula": "Cs2Bi(CO3)2", "space_group": "C2/m", "property": "magnetic ground state among collinear orders", "method": {"name": "r²SCAN", "program": "dft", "known_error": "On insulators without a U in our tests, it told rightly whether a magnet has a net moment or is an antiferromagnet in 124 of 135, missed measured ordered moments by 0.4 μB on average, and gave an order to 9 of 22 that really have none. Its competing phases and elements may have used any of our builds. Put on one zero, their energies agreed within 0.13 meV per atom in nine of ten, but about one magnetic run in fifty ended in another state."}, "notes": ["The moments are spins alone, and a site's is that within a sphere whose radius is about 0.4 of its atom's shortest bond.", "The values with spin–orbit coupling rest on a further run, with no atom moved and the spins started along c. All the others leave it out.", "With spin–orbit coupling a gap in r²SCAN is usually too narrow, so it needn't be nearer the real one than the gap without."], "caution": "Some of these results are doubtful; see the notes after them.", "values": {"magnetic_order": "antiferromagnetic", "kind_of_order_is_decided_in_this_method": true, "net_moment_μB_per_formula_unit": 0.0, "site_moments_μB": {"Bi": [0.17, -0.17]}, "with_spin_orbit": {"sizes_of_spin_moments_μB": {"Bi": 0.17}}, "without_it_on_the_same_k_points": {"sizes_of_spin_moments_μB": {"Bi": 0.17}}, "list_of_orders": [{"order": "the ground state's order (spins opposed in all of the Bi–Bi pairs at 5.21 Å, half at 6.67 Å and all at 7.32 Å)", "energy_meV_per_magnetic_atom": -9.1}, {"order": "spins opposed in all of the Bi–Bi pairs at 5.21 Å, half at 6.67 Å and none at 7.32 Å", "energy_meV_per_magnetic_atom": -9.1}, {"order": "spins opposed in none of the Bi–Bi pairs at 5.21 Å, none at 6.67 Å and all at 7.32 Å", "energy_meV_per_magnetic_atom": -0.1}, {"order": "parallel spins", "energy_meV_per_magnetic_atom": 0}]}, "structure": {"cell": {"a": 12.275, "b": 5.215, "c": 7.318, "beta": 114.61}, "sites": [["Cs", "4i", 0.1866, 0, 0.6926], ["Bi", "2a", 0, 0, 0], ["C", "4i", 0.4914, 0, 0.7787], ["O", "4i", 0.4011, 0, 0.0888], ["O", "8j", 0.0652, 0.2857, 0.2885]], "relaxed_in": "r²SCAN", "starting_structure": "a calculated one from the Alexandria database"}, "ground_state": {"method": "r²SCAN", "program": "dft", "energy_above_hull_meV_per_atom": 66}, "notes_on_the_results": {"notes": ["By their coarse meshes of k-points, the list's energies can be several meV off.", "The crystal's relaxation moved far from the starting structure.", "Spins are opposed in all of the Bi–Bi pairs at 5.21 Å and in half at 6.67 Å. The spins form alternating (1 1 −1) layers, 4.2 Å apart.", "This is the lowest state found from seven collinear starts. The list's distances and energies, per Bi, are from rougher runs with fewer k-points, on the structure relaxed from parallel spins. With the full k-points, and relaxed only where that promised a gain, this state lies 9.1 meV per Bi below parallel spins. Relaxing this order promised next to no gain, so its structure is the one to which the parallel start relaxed. The list leaves out further states, from +0.1 up.", "Where a spin is spread over several atoms, as here, the gap in r²SCAN was typically about half of HSE06's in our tests."]}}